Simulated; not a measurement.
{"formula": "Y2RhGa2", "space_group": "C2/m", "property": "relaxed structure and formation energy", "method": {"name": "r²SCAN", "program": "dft", "known_error": "On alloys and other crystals with few anions or none in our tests, it missed measured formation enthalpies by 0.05 eV per atom and volumes by 1.5% on average. Its competing phases and elements may have used any of our builds. Put on one zero, their energies agreed within 0.13 meV per atom in nine of ten, but about one magnetic run in fifty ended in another state."}, "notes": ["A learned potential took the relaxation's first steps, and DFT finished it. No distortion of lower symmetry was looked for, except any that an order of spins or orbitals brings, so the crystal may be unstable against one.", "The hull is built from a list of measured and predicted phases of these elements, in the same method. Most of those were relaxed by a learned potential and then loosely by DFT, which in a few left the potential's cell as it was.", "In our tests the cohesive energies of 22 transition metals missed by 0.4 eV per atom on average, and a compound carries its elements' errors in proportion.", "The states at the Fermi level are averaged over about 0.1 eV.", "A label such as Y1 counts that element's sites, in the structure's order.", "The formation energy is relative to hcp Y (ferromagnetic in r²SCAN, unlike the real metal; the moments lower that metal by about 40 meV per Y atom), fcc Rh and α-Ga.", "Our list of phases has no other structure of this formula, so none was compared."], "values": {"formation_energy_eV_per_atom": -0.854, "energy_above_hull_meV_per_atom": 18, "cohesive_energy_eV_per_atom": 4.73, "band_gap_eV": 0.0, "states_at_fermi_level_per_eV_per_atom": 0.46, "unenhanced_sommerfeld_coefficient_mJ_per_K2_per_mol_of_atoms": 1.08, "density_g_per_cm3": 6.61, "volume_Å3_per_atom": 21.13, "magnetic_order": "none", "dimensions_of_bonding": 3, "is_polar": false, "nearest_neighbours_Å": {"Rh–Ga": 2.46, "Ga–Ga": 2.6, "Y–Ga": 2.99}, "neighbours": {"Y1": "7 Ga at 2.99 to 3.41 Å, 4 Rh (2 at 3.08, 1 at 3.17 and 1 at 3.24 Å) and 4 Y (1 at 3.58, 1 at 3.62 and 2 at 3.77 Å)", "Y2": "6 Ga at 2.99 to 3.22 Å, 2 Rh at 3.20 Å and 4 Y (1 at 3.58, 1 at 3.62 and 2 at 3.77 Å)", "Rh": "4 Ga (2 at 2.46, 1 at 2.56 and 1 at 2.68 Å) and 6 Y at 3.08 to 3.24 Å", "Ga1": "3 Rh (2 at 2.46 and 1 at 2.56 Å), 1 Ga at 2.80 Å and 5 Y (1 at 2.99, 2 at 3.02 and 2 at 3.21 Å)", "Ga2": "1 Ga at 2.60 Å, 1 Rh at 2.68 Å and 7 Y at 2.99 to 3.22 Å"}, "shortest_distances_of_other_pairs_Å": {"Rh–Rh": 3.38}, "lowest_mixture_of_other_formulas": [{"formula": "YRhGa", "space_group": "Pnma", "share_of_atoms": 0.6, "formation_energy_eV_per_atom": -0.943, "structure_is_from": "the Materials Project"}, {"formula": "YGa", "space_group": "Cmcm", "share_of_atoms": 0.4, "formation_energy_eV_per_atom": -0.764, "structure_is_from": "the Materials Project"}], "energy_above_that_mixture_meV_per_atom": 18}, "structure": {"cell": {"a": 10.874, "b": 4.236, "c": 10.384, "beta": 117.96}, "sites": [["Y", "4i", 0.0061, 0, 0.3287], ["Y", "4i", 0.1868, 0, 0.1159], ["Rh", "4i", 0.2751, 0, 0.6369], ["Ga", "4i", 0.3549, 0, 0.4405], ["Ga", "4i", 0.4834, 0, 0.1159]], "relaxed_in": "r²SCAN", "before_relaxation": {"source": "a calculated one from the Alexandria database", "space_group": "C2/m", "cell": {"a": 10.917, "b": 4.239, "c": 10.423, "beta": 117.49}, "sites": [["Y", "4i", 0.0041, 0, 0.3283], ["Y", "4i", 0.1878, 0, 0.1172], ["Rh", "4i", 0.2766, 0, 0.6426], ["Ga", "4i", 0.3561, 0, 0.4422], ["Ga", "4i", 0.4806, 0, 0.1155]]}}, "notes_on_the_results": {"notes": ["No lower state came from starting with parallel spins."]}, "run_times": {"relaxation_and_ground_state": ["The learned potential PET-MAD, first guess at the structure, which DFT may not use (10 atoms): 13 s on 4 vCPUs (AMD EPYC).", "r²SCAN single point, 2 runs (10 atoms): 15 s (196 k-points, light settings) and 30 s (60 k-points, spin-polarised) on 4 vCPUs (AMD EPYC).", "r²SCAN single point, 3 runs (10 atoms): from 11 s (196 k-points, spin-polarised, light settings) to 13 s (480 k-points) on 16 vCPUs (AMD EPYC), summing to 36 s.", "r²SCAN relaxation (10 atoms, 240 k-points, 7 steps): 16 s on 16 vCPUs (AMD EPYC).", "r²SCAN single point with band energies (10 atoms, 240 k-points, bands at 282 k-points): 18 s on 16 vCPUs (AMD EPYC).", "Together these used 23 vCPU-minutes."]}}